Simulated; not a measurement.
{"formula": "Ca2PbHfO6", "space_group": "P2_1/c", "property": "refractive index and optical absorption", "method": {"name": "r²SCAN by independent particles, moved to HSE06's gap, without excitons, local fields, phonons or spin–orbit coupling", "program": "dft", "known_error": "In our tests on 54 crystals with direct gaps over 1.2 eV, it missed the refractive index measured below the gap by 3% on average, while Abbe numbers were about a quarter too high, and absorption near the edge was often only half the measured."}, "notes": ["If p, d or f levels of Pb form a band edge, spin–orbit coupling mixes them, which can brighten a weak or forbidden transition, though not one that parity forbids.", "The onsets share the error of HSE06's gap. In our tests on 150 semiconductors to which it gave 1 to 4 eV, HSE06 missed the measured gap by 0.3 eV on average, and was up to about 1 eV too narrow in ionic ones.", "The remaining notes are on the crystal's structure and ground state.", "The gap in r²SCAN is typically 20 to 30% too narrow, by our tests."], "structure": {"cell": {"a": 5.601, "b": 5.817, "c": 9.803, "beta": 124.64}, "sites": [["Ca", "4e", 0.2325, 0.0555, 0.7476], ["Pb", "2a", 0, 0, 0], ["Hf", "2d", 0.5, 0, 0.5], ["O", "4e", 0.1423, 0.1918, 0.4429], ["O", "4e", 0.2479, 0.7047, 0.4364], ["O", "4e", 0.3706, 0.0481, 0.256]], "relaxed_in": "r²SCAN", "starting_structure": "a calculated one from the Alexandria database"}, "values": {"refractive_index_at_long_wavelengths": 2.04, "electronic_permittivity": 4.18, "refractive_index_at_589_nm": 2.1, "refractive_index_at_589_nm_by_polarisation": {"nearly perpendicular to the ab plane": 2.09, "at 6° from a": 2.1, "along b": 2.11}, "birefringence_at_long_wavelengths": 0.02, "birefringence_at_589_nm": 0.022, "abbe_number": 25, "onset_of_direct_absorption_at_1_per_μm_eV": 4.39, "onset_above_band_gap_eV": 0.48, "onset_of_direct_absorption_at_10_per_μm_eV": 4.53, "direct_absorption_at_589_nm_per_μm": 0, "efficiency_of_an_ideal_solar_cell_0.5_μm_thick_by_direct_absorption_percent": 0.0}, "ground_state": {"method": "r²SCAN", "program": "dft", "energy_above_hull_meV_per_atom": 15, "magnetic_order": "none"}, "notes_on_the_results": {"notes": ["Every transition is moved up by 1.04 eV, which makes the least direct gap 4.13 eV, as in HSE06. The band gap in HSE06 is 3.90 eV, and without phonons nothing is absorbed between the two.", "The transition across r²SCAN's least direct gap, at Γ, is weak: its Kane energy 2|p|²/m is 0.06 eV, as a mean over polarisations. The first transition at that point whose mean Kane energy is 1 eV or more lies 0.28 eV higher.", "The polarisations' onsets lie close together: their spread, from where one reaches 1 per μm to where all do, is 0.06 eV.", "Up to 11 eV, the mean ε₂, smoothed by 0.1 eV, has peaks of 5.2 at 5.0 eV and 6.1 at 7.9 eV."]}, "run_times": {"this_property": ["HSE06 single point with band energies (20 atoms, 36 k-points, bands at 10 k-points): 35 s on 16 vCPUs (Intel Xeon).", "r²SCAN single point with independent-particle optics (20 atoms, 72 k-points, 36-point k-mesh for the optics, 184 bands, k·p interpolation between the k-points): 85 s on 4 vCPUs (Intel Xeon).", "r²SCAN single point with independent-particle optics (20 atoms, 72 k-points, 1 k-point for the optics, 61 empty bands): 33 s on 4 vCPUs (Intel Xeon).", "Together these used 17 vCPU-minutes."]}}